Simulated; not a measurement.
{"step": "CN* → C* + N*", "face": "Al₃Sc(111)", "about": "Part of a network of reactions for the thermal atomic layer deposition of Al3Sc on itself. The slab was cut from the crystal at rev-vdW-DF2's lattice (a = 4.094 Å), and is 7.3 Å thick, with its lowest 50% of atoms held and Al and Sc outermost. In rev-vdW-DF2 it had the lowest surface energy of 9 endings of 5 low-index faces that aren't polar, each in its smallest cell, at chemical potentials midway between those of the film's equilibria with its two neighbouring solids. In rev-vdW-DF2's tests of this slab with Cl, CO and an adatom, a finer k-mesh than the energies' moved an energy of adsorption by up to 0.03 eV (2.3%), a wider cell (where the site was the same) by 0.04 eV (2.8%), and more held layers by 0.11 eV (7.6%), where the percentages are of those energies' mean size.", "method": "Plane-wave PAW DFT in our DFT code. rev-vdW-DF2 made the structures and vibrations, from starts that learned potentials proposed, and r²SCAN+rVV10, optB88-vdW and RPBE are single points on those structures. optB88-vdW is close kin to rev-vdW-DF2, so their agreement shows little, and RPBE has no dispersion, so it binds large fragments too weakly. A star marks what is adsorbed. Each fragment is alone in its cell on a clean face, where a film that grows is crowded and rough. Energies are electronic, with no zero-point energy unless they say so. The slab is Al48Sc16, with its lowest 32 atoms held, in a cell of 1.16 nm² by 22.5 Å, with a dipole correction. Its k-mesh is 2×2 shifted for structures and 3×3 shifted for energies, which are extrapolated from a Gaussian smearing of 0.2 eV. Each energy had a search for lower electronic states. rev-vdW-DF2's also tested for a magnet, and the other methods have spin only where it found one. Wavenumbers are with the slab held still, so by the reduced mass the stretch of a bond to one of its atoms is too low, by up to about half where that atom is much the lighter. Reactants and products are each at their lowest found, and apart, from runs that aren't among those timed here. Atoms count as bonded within 1.22 times the sum of their covalent radii plus 0.1 Å, and hollows of different stacking aren't told apart.", "search": "The learned potential PET-MAD began 18 scans and 40 guesses with the bonds half made, and refined the lowest, which it also tried at 24 other places. Another learned potential climbed from 32 copies of the lowest tops. DFT tried 3 of the lowest paths, and a lower one may exist. Moves between sites and conformers are taken to be faster than the step. One calculator jumped between all these structures, which is the likely cause of any warning on its trajectory's energy.", "known_errors": ["Against 15 barriers of small molecules on Ru, Rh, Ir and NiAl, derived from measurements (three are those of functionals that match molecular beams, one of them RPBE), the mean absolute error was 0.41 eV (46% of the mean size) in rev-vdW-DF2, 0.50 (55%) in r²SCAN+rVV10, 0.35 (39%) in optB88-vdW and 0.16 (18%) in RPBE. On average rev-vdW-DF2 put the 7 from the gas 0.56 eV (77%) too low, the 5 splittings on the surface 0.29 eV (31%) too low and the 3 recombinations 0.28 eV (22%) too high. In rev-vdW-DF2, 29 differences between them of over 0.2 eV (0.87 on average) were 58% off, and 86% had the right sign. So rev-vdW-DF2 missed our pass mark (0.2 eV and 25%, with differences under 50% off and 85% right in sign). RPBE met it. Trends between faces are barely tested. No measured case had a halogen, a precursor or a large ligand, or was on Mo or a silicide.", "A random 162 steps were searched again on PET-MAD alone, about three times as hard and from another seed. In rev-vdW-DF2 its top was over 0.1 eV lower (about 14% of a typical barrier) in 24, and that much higher in 11. Only 10 of the lower ones were converged saddles that lead to the products, and those were at most 0.5 eV lower.", "As a test of the program alone, VASP made r²SCAN+rVV10 single points on the same structures for 1099 steps of smaller fragments without spin. Its barriers differed from our DFT code's by a mean 0.004 eV (0.6% of their mean size), and by at most 0.03."], "outcome": "The top is a saddle that was converged on DFT's forces, with a negative curvature along its mode. DFT relaxations from its two sides gave the structures before and after it. Those could stop at 0.05 eV/Å, so either may be a shelf and no true minimum.", "top_above_the_reactants_eV": {"rev-vdW-DF2": 0.72, "r²SCAN+rVV10": 0.83, "optB88-vdW": 0.71, "RPBE": 0.88, "range": "0.17 eV, 22% of their mean size (0.12 eV without RPBE)"}, "reaction_energy_eV": {"rev-vdW-DF2": -0.87, "r²SCAN+rVV10": -0.83, "optB88-vdW": -0.96, "RPBE": -0.79, "range": "0.17 eV, 20% of their mean size (0.13 eV without RPBE)", "signs": "agree"}, "rates": {"about": "By transition-state theory, at kT/h over the highest in free energy of the top and the two sides, with no tunnelling, diffusion or count of equivalent paths. Where two fragments meet, a constant is per site, and is to be multiplied by both coverages. The adsorbate's atoms vibrate harmonically on a rigid slab, with imaginary modes and those under 50 cm⁻¹ raised to that, which understates the entropy of what is loosely bound.", "°C": [200, 300, 400], "forward": {"rev-vdW-DF2_zero_point_change_to_the_top_eV": -0.05, "rev-vdW-DF2_prefactor_over_the_top_at_300_°C_per_s": "8.9e+12", "log10_rate_constant_per_s": {"rev-vdW-DF2": [5.7, 7.0, 8.0], "r²SCAN+rVV10": [4.6, 6.1, 7.2], "optB88-vdW": [5.9, 7.1, 8.0], "RPBE": [4.1, 5.7, 6.8], "range": [1.8, 1.4, 1.2], "range_without_RPBE": [1.3, 1.0, 0.8]}}, "backward": {"rev-vdW-DF2_zero_point_change_to_the_top_eV": -0.05, "rev-vdW-DF2_prefactor_over_the_top_at_300_°C_per_s": "1.5e+13", "log10_rate_constant_per_s": {"rev-vdW-DF2": [-3.3, -0.3, 1.7], "r²SCAN+rVV10": [-4.0, -0.9, 1.2], "optB88-vdW": [-4.2, -1.1, 1.1], "RPBE": [-4.1, -1.1, 1.1], "range": [0.9, 0.8, 0.6], "range_without_RPBE": [0.9, 0.8, 0.6]}}}, "in_rev-vdW-DF2": {"apart": {"CN*": "C to 2 Al and 2 Sc; N to 2 Al and 2 Sc", "C*": "C to 4 Al and 2 Sc", "N*": "N to 2 Al and 1 Sc"}, "along_the_path": {"before": {"eV_against_the_top_on_the_structures_mesh": -0.03, "parting_C1–N2_Å": 1.59, "bonded": "C to 4 Al and 2 Sc; N to 2 Al and 1 Sc"}, "top": {"eV_against_the_top_on_the_structures_mesh": 0.0, "parting_C1–N2_Å": 1.79, "bonded": "C to 4 Al and 2 Sc; N to 2 Al and 1 Sc"}, "after": {"eV_against_the_top_on_the_structures_mesh": -1.6, "parting_C1–N2_Å": 2.89, "bonded": "C to 4 Al and 2 Sc; N to 2 Al and 1 Sc"}}, "at_the_top": {"bonds_to_the_slab_Å": {"C1–Al(s)": [2.1, 2.12, 2.22, 2.28], "C1–Sc(s)": [2.19, 2.26], "N2–Al(s)": [1.82, 1.95], "N2–Sc(s)": [2.0]}, "own_bonds_Å": {"C1–N2": 1.79}, "bader_charge_e": -3.88, "bader_charges_e": {"C1": -2.13, "N2": -1.75}, "work_function_eV": {"clean": 4.43, "with_it": 4.35}, "d_band_centre_of_the_bonded_atoms_when_clean_eV": 1.94, "largest_move_of_a_slab_atom_Å": 0.44, "wavenumbers_cm-1": "245i 222 386 466 529 708", "structure_Å": "C1 0.00 0.00 -1.06; N2 0.98 0.69 0.27; Sc(s) -1.59 0.76 -2.48; Al(s) 1.31 0.66 -2.56; Al(s) -0.11 -1.83 -2.42; Sc(s) 1.46 -1.23 0.02; Al(s) -1.57 -1.05 -0.10; Al(s) -0.41 1.86 0.09; Al(s) 2.69 1.55 -0.09"}}, "doubts": ["Some of these results are doubtful; see the notes after them."], "notes_on_the_results": {"doubts": ["CN* moves an atom of the slab by 0.82 Å, so it doesn't simply lie on the face as that was cut.", "C* has an atom of C sunk below the slab's outer ones, and lies 0.60 eV in rev-vdW-DF2 under its lowest pose without that. Sites under a face weren't sought, so another face's or fragment's may have been missed."]}, "run_times": ["a search for a fragment's poses with the learned potential PET-MAD (66 atoms): 137 s on 16 vCPUs (AMD EPYC).", "a search for a step's saddles with the learned potential PET-MAD (66 atoms): 960 s on 16 vCPUs (AMD EPYC).", "rev-vdW-DF2 search for a saddle and its ends in our DFT code, with the learned potential PET-MAD choosing the steps, 2 runs (66 atoms): 196 to 382 s each on 16 vCPUs (AMD EPYC).", "rev-vdW-DF2 relaxation of a slab in our DFT code (64 atoms): 17 s on 16 vCPUs (AMD EPYC).", "rev-vdW-DF2 single point on a slab in our DFT code, with a search for lower electronic states, 3 runs (64 to 66 atoms): 12 to 150 s each on 16 vCPUs (AMD EPYC).", "r²SCAN+rVV10 single point on a slab in our DFT code, with a search for lower electronic states, 2 runs (64 to 66 atoms): 69 to 73 s each on 16 vCPUs (AMD EPYC).", "optB88-vdW single point on a slab in our DFT code, with a search for lower electronic states, 2 runs (64 to 66 atoms): 29 to 33 s each on 16 vCPUs (AMD EPYC).", "RPBE single point on a slab in our DFT code, with a search for lower electronic states, 2 runs (64 to 66 atoms): 25 s each on 16 vCPUs (AMD EPYC).", "searches for saddles and their ends with a learned potential, and not DFT (66 atoms): 36 s on one shared H100.", "rev-vdW-DF2 force constants of an adsorbate by finite differences in our DFT code (66 atoms): 176 s on 16 vCPUs (AMD EPYC)."]}